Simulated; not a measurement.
{"formula": "ScCuGa2", "space_group": "Cmcm", "property": "plasma frequency and Fermi velocity", "method": {"name": "r²SCAN", "program": "The DFT code and BoltzTraP2 26.3.1", "known_error": "In our tests on 28 metals, its plasma frequencies missed the measured ones by 13% in the median and were mostly too high, most of all in the magnets Fe and FeSn, at 1.7 and 2.6 times the measured."}, "notes": ["BoltzTraP2 interpolated the bands from 1900 irreducible k-points. The sums over the Fermi surface are at 300 K, without spin–orbit coupling. The plasma frequency is Drude's, unscreened. All electrons are taken to have one mean free path λ, which isn't calculated. Correlations that make electrons heavier are left out."], "structure": {"cell": {"a": 3.509, "b": 18.348, "c": 4.076}, "sites": [["Sc", "4c", 0, 0.104, 0.25], ["Cu", "4c", 0, 0.336, 0.25], ["Ga", "4c", 0, 0.4638, 0.25], ["Ga", "4c", 0, 0.7407, 0.25]], "relaxed_in": "r²SCAN", "starting_structure": "a calculated one from the Alexandria database"}, "values": {"plasma_frequency_eV": 5.18, "rms_fermi_velocity_1e5_m_per_s": 6.13, "resistivity_times_mean_free_path_1e-16_ohm_m2": 12.2, "lowest_plasma_frequency_eV": 2.87, "highest_plasma_frequency_eV": 6.76, "resistivity_times_mean_free_path_along_best_axis_1e-16_ohm_m2": 7.56, "resistivity_times_mean_free_path_along_worst_axis_1e-16_ohm_m2": 35.2}, "ground_state": {"method": "r²SCAN", "program": "dft", "energy_above_hull_meV_per_atom": 44, "magnetic_order": "none"}, "notes_on_the_results": {"notes": ["The plasma frequency is 6.76 eV along a, 5.15 along c and 2.87 along b, with a root mean square of 5.18. On their own k-mesh, these sums have 0.45 states per eV and atom at the Fermi level.", "The resistivity times λ is 7.56 × 10⁻¹⁶ Ω m² along a, 11.6 along c and 35.2 along b, with a harmonic mean of 12.2.", "The remaining notes are on the crystal's structure and ground state.", "The crystal lies 44 meV per atom above another structure of this formula, one from Alexandria in space group Cmcm too but with its atoms arranged differently."]}, "run_times": {"this_property": ["r²SCAN single point with band energies (8 atoms, 384 k-points, bands at 108 k-points): 18 s on 4 vCPUs (Intel Xeon).", "r²SCAN single point with band energies, 6 runs (8 atoms, 384 k-points): from 7 s (bands at 320 k-points) to 24 s (bands at 1,900 k-points) on 16 vCPUs (Intel Xeon), summing to 89 s.", "BoltzTraP2, band interpolation and Boltzmann transport, 4 runs (8 atoms, 5 bands): from 6 s (108 irreducible k-points) to 24 s (1,900 irreducible k-points) on 4 vCPUs (Intel Xeon), summing to 48 s.", "Together these used 28 vCPU-minutes."]}}